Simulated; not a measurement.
{"material": "monolayer α-In₂Se₃ (tetrahedral In down) on graphite", "family": "contacts to monolayer semiconductors", "design": {"channel": "tetra-down-In2Se3", "contact": "graphite", "face": null}, "system": "monolayer α-In₂Se₃ (tetrahedral In down) on graphite", "channel": "α-In₂Se₃ (tetrahedral In down)", "contact": "graphite", "contact_structure": "Bernal", "contact_face": "(0001)", "method": "One unstrained sheet on a slab of the contact, relaxed in r²SCAN+rVV10 by our DFT code, with 0.1 eV of Gaussian smearing, from a structure that the learned potential PET-MAD had chosen and relaxed. The free sheet's HSE06 band edges, with spin–orbit shifts from r²SCAN in VASP, are placed by the electrostatic potential at the sheet's innermost atoms. The values are the cells' weighted mean.", "check_against_measurements": {"summary": "Against published spectra of 18 monolayers on clean conductors (such as those of Bruix et al.), hole barriers were 0.20 eV off (root mean square, and 0.64 at worst), and the change from one channel to another 0.13 eV off, while three monolayer transistors' electron barriers (Xing et al. and Liu et al.) were 0.16 to 0.63 eV under the calculated ones. The change from one contact to another is much less sure: in those spectra it was 0.23 eV off, no better than predicting no change (0.20), and in devices, mostly of thicker flakes that were calculated as one sheet, it was 0.34 eV off against 0.42, a gain that rests on one laboratory's series, with only 5 of 14 large calculated changes measured at half their size or more. One more measured contact gave no result, as its relaxation didn't settle. A later comparison, with one spectrum each of MoSSe, WSSe, PtTe₂, phosphorene, arsenene and PbI₂ (such as that of Sakano et al.), was worse: their hole barriers were 0.38 eV off (0.73 for phosphorene), and a change of channel 0.41 eV, against 0.73 for predicting none. Beyond those, only the dichalcogenides of Mo and W, PtSe₂, InSe and GaSe were compared. The other properties, the metallic compounds and most of the other contacts weren't.", "properties": {"electron barrier": {"bar": "missed, with an error of 0.23 eV in a change of contact in spectra, against 0.20 for predicting no change, though it met the bar in devices and, over all the spectra, for a change of channel", "least_change_taken_as_resolved": "0.45 eV"}, "hole barrier": {"bar": "missed, with an error of 0.23 eV in a change of contact in spectra, against 0.20 for predicting no change, though it met the bar in devices and, over all the spectra, for a change of channel", "least_change_taken_as_resolved": "0.45 eV"}}, "failed": {"a barrier's change between two contacts, against spectra": "an error in a change of 0.23 eV, against a bar of 0.40 and 0.20 for predicting no change, though it beat that against devices"}}, "limits": "This is an ideal, clean and static contact to an undoped sheet, unlike a metal that is evaporated straight onto one. The free sheet's edges are moved rigidly, which leaves out the contact's screening of the gap and the mixing of their states. Barriers read from transistors can be far lower. Only pure Fe, Co and Ni have spin, and no charge density wave is looked for. The sheet can shift one thin slab's work function by up to about 0.3 eV.", "notes": ["its edges are moved with the potential at its middle, so once carriers enter a band that lies on one side, the barriers can be off by about 0.3 eV"], "definitions": "The electron barrier is the sheet's conduction edge less the Fermi level, and the hole barrier the Fermi level less its valence edge. The spacing is between the two facing planes of atoms. The work of separation parts the two without letting either relax.", "free_sheet": {"structure": "α", "lattice_A": [4.028, 4.028], "ionisation_energy_eV": 5.498, "electron_affinity_eV": 3.96}, "values": {"electron_barrier_eV": 0.523, "hole_barrier_eV": 1.015, "work_function_of_slab_underside_eV": 4.28, "vacuum_level_change_on_adding_sheet_eV": 1.576, "rigid_work_of_separation_J_per_m2": 0.272, "spacing_between_outer_planes_A": 3.458}, "cells": [{"contact_thickness": "3 layers", "contact_strains": [-0.0042, -0.0042], "area_A2": 98.35, "weight": 1, "values": {"electron_barrier_eV": 0.523, "hole_barrier_eV": 1.015, "work_function_of_slab_underside_eV": 4.28, "vacuum_level_change_on_adding_sheet_eV": 1.576, "rigid_work_of_separation_J_per_m2": 0.272, "spacing_between_outer_planes_A": 3.458}, "largest_force_eV_per_A": 0.03, "structure_from_learned_potential": {"cell_A": [[-2.014, 10.465, 0.0], [-8.056, -6.976, 0.0], [0.0, 0.0, 31.579]], "symbols": ["Se", "In", "Se", "In", "Se", "Se", "In", "Se", "In", "Se", "Se", "In", "Se", "In", "Se", "Se", "In", "Se", "In", "Se", "Se", "In", "Se", "In", "Se", "Se", "In", "Se", "In", "Se", "Se", "In", "Se", "In", "Se", "C", "C", "C", "C", "C", "C", "C", "C", "C", "C", "C", "C", "C", "C", "C", "C", "C", "C", "C", "C", "C", "C", "C", "C", "C", "C", "C", "C", "C", "C", "C", "C", "C", "C", "C", "C", "C", "C", "C", "C", "C", "C", "C", "C", "C", "C", "C", "C", "C", "C", "C", "C", "C", "C", "C", "C", "C", "C", "C", "C", "C", "C", "C", "C", "C", "C", "C", "C", "C", "C", "C", "C", "C", "C", "C", "C", "C", "C", "C", "C", "C", "C", "C", "C", "C", "C", "C", "C", "C", "C", "C", "C", "C", "C", "C", "C", "C", "C", "C", "C", "C", "C", "C", "C", "C", "C", "C", "C", "C", "C", "C", "C", "C", "C"], "positions_A": [[-9.963, 0.532, 17.853], [-9.966, 2.858, 19.081], [-9.919, 2.86, 21.583], [-7.895, 1.69, 23.278], [-9.909, 0.528, 24.579], [-11.97, 4.024, 17.848], [-11.979, 6.346, 19.082], [-11.932, 6.349, 21.584], [-9.91, 5.178, 23.279], [-11.925, 4.015, 24.578], [-7.947, 4.019, 17.859], [-7.951, 6.349, 19.078], [-7.905, 6.348, 21.58], [-5.881, 5.18, 23.277], [-7.895, 4.016, 24.579], [-9.964, 7.511, 17.857], [-9.965, 9.837, 19.079], [-9.92, 9.838, 21.581], [-7.895, 8.667, 23.267], [-9.907, 7.505, 24.577], [-3.922, 4.021, 17.861], [-3.928, 6.351, 19.079], [-3.877, 6.349, 21.582], [-1.853, 5.178, 23.279], [-3.868, 4.015, 24.579], [-5.938, 7.511, 17.844], [-5.934, 9.836, 19.073], [-5.888, 9.837, 21.576], [-3.867, 8.666, 23.276], [-5.884, 7.506, 24.576], [-7.947, 11.002, 17.854], [-7.951, 13.323, 19.085], [-7.906, 13.326, 21.586], [-5.882, 12.155, 23.274], [-7.894, 10.989, 24.575], [-7.498, -4.591, 14.229], [-5.166, -3.856, 14.231], [-6.968, -2.204, 14.228], [-8.77, -0.552, 14.23], [-4.636, -1.47, 14.233], [-6.439, 0.183, 14.226], [-8.24, 1.835, 14.228], [-2.305, -0.736, 14.233], [-4.107, 0.917, 14.231], [-5.908, 2.569, 14.232], [-7.71, 4.222, 14.225], [0.027, -0.001, 14.233], [-1.774, 1.652, 14.229], [-3.576, 3.303, 14.226], [-5.378, 4.956, 14.226], [-1.245, 4.038, 14.227], [-3.046, 5.691, 14.228], [-4.848, 7.342, 14.228], [-2.517, 8.078, 14.228], [-0.397, 1.345, 14.231], [-6.12, -4.896, 14.228], [-7.922, -3.245, 14.224], [-1.668, 5.384, 14.23], [-5.59, -2.51, 14.234], [-7.392, -0.858, 14.228], [-9.194, 0.794, 14.227], [-3.258, -1.776, 14.232], [-5.06, -0.124, 14.229], [-6.863, 1.529, 14.229], [-8.665, 3.181, 14.227], [-2.941, 9.424, 14.233], [-2.729, 0.611, 14.229], [-4.531, 2.263, 14.231], [-6.332, 3.916, 14.228], [-2.198, 2.998, 14.227], [-4.0, 4.65, 14.224], [-5.802, 6.302, 14.228], [-3.47, 7.037, 14.228], [-7.526, -4.59, 10.677], [-5.194, -3.855, 10.677], [-6.996, -2.203, 10.677], [-8.798, -0.551, 10.677], [-4.664, -1.469, 10.677], [-6.466, 0.184, 10.677], [-8.268, 1.836, 10.677], [-2.332, -0.734, 10.677], [-4.134, 0.918, 10.677], [-5.936, 2.57, 10.677], [-7.738, 4.223, 10.677], [0.0, 0.0, 10.677], [-1.802, 1.652, 10.677], [-3.604, 3.305, 10.677], [-5.406, 4.957, 10.677], [-1.272, 4.039, 10.677], [-3.074, 5.691, 10.677], [-4.876, 7.344, 10.677], [-2.544, 8.078, 10.677], [-0.848, 2.693, 10.677], [-6.572, -3.549, 10.677], [-8.374, -1.897, 10.677], [-2.12, 6.732, 10.677], [-6.042, -1.163, 10.677], [-7.844, 0.49, 10.677], [-9.646, 2.142, 10.677], [-3.71, -0.428, 10.677], [-5.512, 1.224, 10.677], [-7.314, 2.876, 10.677], [-7.102, -5.936, 10.677], [-1.378, 0.306, 10.677], [-3.18, 1.958, 10.677], [-4.982, 3.611, 10.677], [-6.784, 5.263, 10.677], [-2.65, 4.345, 10.677], [-4.452, 5.997, 10.677], [-4.24, -2.815, 10.677], [-3.922, 8.384, 10.677], [-7.526, -4.59, 7.0], [-5.194, -3.855, 7.0], [-6.996, -2.203, 7.0], [-8.798, -0.551, 7.0], [-4.664, -1.469, 7.0], [-6.466, 0.184, 7.0], [-8.268, 1.836, 7.0], [-2.332, -0.734, 7.0], [-4.134, 0.918, 7.0], [-5.936, 2.57, 7.0], [-7.738, 4.223, 7.0], [0.0, 0.0, 7.0], [-1.802, 1.652, 7.0], [-3.604, 3.305, 7.0], [-5.406, 4.957, 7.0], [-1.272, 4.039, 7.0], [-3.074, 5.691, 7.0], [-4.876, 7.344, 7.0], [-2.544, 8.078, 7.0], [-0.424, 1.346, 7.0], [-6.148, -4.896, 7.0], [-7.95, -3.243, 7.0], [-1.696, 5.385, 7.0], [-5.618, -2.509, 7.0], [-7.42, -0.857, 7.0], [-9.222, 0.796, 7.0], [-3.286, -1.775, 7.0], [-5.088, -0.122, 7.0], [-6.89, 1.53, 7.0], [-8.692, 3.182, 7.0], [-2.968, 9.424, 7.0], [-2.756, 0.612, 7.0], [-4.558, 2.264, 7.0], [-6.36, 3.917, 7.0], [-2.226, 2.999, 7.0], [-4.028, 4.651, 7.0], [-5.83, 6.303, 7.0], [-3.498, 7.038, 7.0]]}, "structure_after_dft": {"cell_A": [[-2.014, 10.465, 0.0], [-8.056, -6.976, 0.0], [0.0, 0.0, 31.579]], "symbols": ["Se", "In", "Se", "In", "Se", "Se", "In", "Se", "In", "Se", "Se", "In", "Se", "In", "Se", "Se", "In", "Se", "In", "Se", "Se", "In", "Se", "In", "Se", "Se", "In", "Se", "In", "Se", "Se", "In", "Se", "In", "Se", "C", "C", "C", "C", "C", "C", "C", "C", "C", "C", "C", "C", "C", "C", "C", "C", "C", "C", "C", "C", "C", "C", "C", "C", "C", "C", "C", "C", "C", "C", "C", "C", "C", "C", "C", "C", "C", "C", "C", "C", "C", "C", "C", "C", "C", "C", "C", "C", "C", "C", "C", "C", "C", "C", "C", "C", "C", "C", "C", "C", "C", "C", "C", "C", "C", "C", "C", "C", "C", "C", "C", "C", "C", "C", "C", "C", "C", "C", "C", "C", "C", "C", "C", "C", "C", "C", "C", "C", "C", "C", "C", "C", "C", "C", "C", "C", "C", "C", "C", "C", "C", "C", "C", "C", "C", "C", "C", "C", "C", "C", "C", "C", "C", "C"], "positions_A": [[-9.927, 0.532, 17.524], [-9.926, 2.856, 18.771], [-9.933, 2.859, 21.278], [-7.922, 1.697, 22.96], [-9.936, 0.534, 24.271], [-11.935, 4.026, 17.528], [-11.94, 6.352, 18.77], [-11.947, 6.348, 21.278], [-9.935, 5.187, 22.96], [-11.949, 4.023, 24.271], [-7.914, 4.02, 17.53], [-7.914, 6.348, 18.77], [-7.92, 6.348, 21.278], [-5.907, 5.186, 22.959], [-7.921, 4.023, 24.273], [-9.927, 7.516, 17.528], [-9.923, 9.841, 18.769], [-9.933, 9.838, 21.276], [-7.921, 8.675, 22.957], [-9.935, 7.513, 24.271], [-3.886, 4.022, 17.525], [-3.885, 6.348, 18.768], [-3.893, 6.348, 21.276], [-1.88, 5.186, 22.957], [-3.893, 4.024, 24.272], [-5.902, 7.508, 17.526], [-5.896, 9.836, 18.766], [-5.906, 9.837, 21.274], [-3.893, 8.675, 22.956], [-5.907, 7.513, 24.27], [-7.909, 11.002, 17.523], [-7.911, 13.324, 18.771], [-7.92, 13.325, 21.279], [-5.908, 12.163, 22.958], [-7.92, 10.999, 24.272], [-7.501, -4.592, 14.066], [-5.169, -3.858, 14.068], [-6.971, -2.206, 14.066], [-8.773, -0.553, 14.072], [-4.639, -1.471, 14.068], [-6.441, 0.181, 14.065], [-8.243, 1.834, 14.068], [-2.307, -0.736, 14.063], [-4.109, 0.916, 14.069], [-5.911, 2.568, 14.075], [-7.713, 4.22, 14.062], [0.025, -0.002, 14.072], [-1.778, 1.65, 14.068], [-3.579, 3.302, 14.067], [-5.381, 4.955, 14.069], [-1.247, 4.036, 14.069], [-3.05, 5.689, 14.073], [-4.851, 7.341, 14.066], [-2.519, 8.076, 14.065], [-0.4, 1.344, 14.071], [-6.123, -4.898, 14.065], [-7.925, -3.246, 14.062], [-1.671, 5.383, 14.076], [-5.594, -2.511, 14.07], [-7.395, -0.859, 14.07], [-9.197, 0.793, 14.066], [-3.261, -1.777, 14.064], [-5.063, -0.125, 14.066], [-6.865, 1.527, 14.07], [-8.667, 3.18, 14.066], [-2.943, 9.422, 14.069], [-2.732, 0.61, 14.064], [-4.533, 2.262, 14.074], [-6.336, 3.914, 14.07], [-2.202, 2.996, 14.07], [-4.003, 4.649, 14.066], [-5.805, 6.301, 14.068], [-3.474, 7.036, 14.07], [-7.526, -4.59, 10.734], [-5.194, -3.855, 10.734], [-6.996, -2.203, 10.734], [-8.798, -0.551, 10.734], [-4.664, -1.469, 10.734], [-6.466, 0.184, 10.734], [-8.268, 1.836, 10.734], [-2.332, -0.734, 10.734], [-4.134, 0.918, 10.734], [-5.936, 2.57, 10.734], [-7.738, 4.223, 10.734], [0.0, 0.0, 10.734], [-1.802, 1.652, 10.734], [-3.604, 3.305, 10.734], [-5.406, 4.957, 10.734], [-1.272, 4.039, 10.734], [-3.074, 5.691, 10.734], [-4.876, 7.344, 10.734], [-2.544, 8.078, 10.734], [-0.848, 2.693, 10.734], [-6.572, -3.549, 10.734], [-8.374, -1.897, 10.734], [-2.12, 6.732, 10.734], [-6.042, -1.163, 10.734], [-7.844, 0.49, 10.734], [-9.646, 2.142, 10.734], [-3.71, -0.428, 10.734], [-5.512, 1.224, 10.734], [-7.314, 2.876, 10.734], [-7.102, -5.936, 10.734], [-1.378, 0.306, 10.734], [-3.18, 1.958, 10.734], [-4.982, 3.611, 10.734], [-6.784, 5.263, 10.734], [-2.65, 4.345, 10.734], [-4.452, 5.997, 10.734], [-4.24, -2.815, 10.734], [-3.922, 8.384, 10.734], [-7.526, -4.59, 7.397], [-5.194, -3.855, 7.397], [-6.996, -2.203, 7.397], [-8.798, -0.551, 7.397], [-4.664, -1.469, 7.397], [-6.466, 0.184, 7.397], [-8.268, 1.836, 7.397], [-2.332, -0.734, 7.397], [-4.134, 0.918, 7.397], [-5.936, 2.57, 7.397], [-7.738, 4.223, 7.397], [0.0, 0.0, 7.397], [-1.802, 1.652, 7.397], [-3.604, 3.305, 7.397], [-5.406, 4.957, 7.397], [-1.272, 4.039, 7.397], [-3.074, 5.691, 7.397], [-4.876, 7.344, 7.397], [-2.544, 8.078, 7.397], [-0.424, 1.346, 7.397], [-6.148, -4.896, 7.397], [-7.95, -3.243, 7.397], [-1.696, 5.385, 7.397], [-5.618, -2.509, 7.397], [-7.42, -0.857, 7.397], [-9.222, 0.796, 7.397], [-3.286, -1.775, 7.397], [-5.088, -0.122, 7.397], [-6.89, 1.53, 7.397], [-8.692, 3.182, 7.397], [-2.968, 9.424, 7.397], [-2.756, 0.612, 7.397], [-4.558, 2.264, 7.397], [-6.36, 3.917, 7.397], [-2.226, 2.999, 7.397], [-4.028, 4.651, 7.397], [-5.83, 6.303, 7.397], [-3.498, 7.038, 7.397]]}}], "notes_on_the_results": {"notes": ["the sheet is polar, so its ionisation energy and affinity are those of the side that faces the contact; on the free sheet's far side the vacuum level differs from that side's by +1.36 eV, in r²SCAN"]}, "run_times": ["starting structure from the learned potential PET-MAD (149 atoms): 74 s on 16 vCPUs (Intel Xeon).", "r²SCAN+rVV10 relaxation in our DFT code (149 atoms): 316 s on 60 vCPUs (AMD EPYC).", "r²SCAN+rVV10 single point in our DFT code (149 atoms): 152 s on 60 vCPUs (AMD EPYC).", "r²SCAN+rVV10 single points on the whole and its two parts in our DFT code (149 atoms): 113 s on 60 vCPUs (AMD EPYC)."]}